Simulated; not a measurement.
{"formula": "LiTaF6", "space_group": "R-3", "property": "point defect", "of": {"defect": "O on F's site"}, "method": {"name": "r²SCAN supercell at one k-point, searched from several starting structures in PBEsol, corrected for its size, and set against HSE06's band edges", "program": "VASP 6.6.1, with our DFT code for the band edges and the permittivity, and pydefect 0.10.1 for the correction", "known_error": "Twenty-four acceptors' levels were 0.26 eV from measured ones on average, and mostly too deep; formation energies were 0.5 eV off for Schottky and Frenkel pairs, nearly all in halides, and a like calculation of neutral oxygen vacancies was 0.8 eV off."}, "notes": ["Charges from +3 to −1 were calculated, in a supercell of 64 atoms whose images lie 10.4 Å apart. There, at one mean-value k-point, away from Γ, VASP relaxed 19 defect structures with PBEsol, and then, with r²SCAN, the best at each charge that the defect held. A relaxation stops, often at its first step in the second functional, once it is predicted to gain under 4 meV more in the first or 8 meV in the second, and that gain is counted. One that runs out of steps may have up to 50 meV left. The size correction (after Kumagai and Oba) uses a static permittivity of 6.0 to 6.3 by axis.", "The band edges are HSE06's, by our DFT code, 8.6 eV apart. Aligned by the mean electrostatic potential, HSE06's valence-band top lies 1.07 eV below r²SCAN's, and its conduction-band bottom 0.47 eV above r²SCAN's, whose gap is 7.08 eV with the supercell's settings. These values leave out spin–orbit coupling, which narrows the ground state's gap by 0.15 eV. Unless it is said below, a deep level stays put while those edges move, so its depth changes by that edge's shift.", "The remaining notes are on the crystal's structure and ground state.", "The gap of a halide in r²SCAN is typically 25 to 35% too narrow, by our tests.", "With spin–orbit coupling a gap in r²SCAN is usually too narrow, so it needn't be nearer the real one than the gap without."], "caution": "Some of these results are doubtful; see the notes after them.", "values": {"stable_charges": null, "transition_levels": null, "formation_energy_with_fermi_level_at_valence_band_top_eV": null, "formation_energy_with_fermi_level_in_mid_gap_eV": null}, "structure": {"cell": {"a": 5.205, "c": 13.618}, "sites": [["Li", "3a", 0, 0, 0], ["Ta", "3b", 0, 0, 0.5], ["F", "18f", 0.0088, 0.4023, 0.2475]], "relaxed_in": "r²SCAN", "starting_structure": "a calculated one from the Materials Project"}, "ground_state": {"method": "r²SCAN", "program": "our DFT code", "energy_above_hull_meV_per_atom": 0, "magnetic_order": "none"}, "notes_on_the_results": {"notes": ["The defect's levels aren't settled, since at a charge of +3 and +2 the whole cell rearranged. Started from the same rearrangement, the perfect supercell gains nothing that matters in PBEsol, so the rearrangement is the defect's own, and reaches too far for this cell.", "The study goes on without counting those runs of the defect, so none of the numbers below is settled. That leaves no calculated state at a charge of +2, though one there may be stable. It may lie far lower, so any formation energy below may be far too high, and any charge beyond those that were calculated is a guess. As the Fermi level rises through the gap, the defect's charge goes from +3 to +1, then 0, then −1. (+3/+1) isn't settled: at a charge of +2, a state that holds its electron may be missing. Whatever that state's energy, the charges +3 and +1 cross 0.01 eV above the valence-band top and 8.60 eV below the conduction-band bottom. The charge of +1 may not be stable at all, since the state at a charge of +2 may lie lower. (+1/0) lies 2.44 eV above the valence-band top and 6.18 eV below the conduction-band bottom. (0/−1) lies 4.29 eV above the valence-band top and 4.33 eV below the conduction-band bottom. A missing state could only deepen the acceptor level.", "At a charge of −1, it has 1 Ta at 1.78 Å and 1 Li at 1.87 Å, where F had 1 Ta at 1.91 Å and 1 Li at 2.01 Å. At a charge of 0, with one unpaired electron and 85% of the atoms' spin on one O, it has 1 Ta at 1.96 Å and 1 Li at 2.04 Å, where F had 1 Ta at 1.91 Å and 1 Li at 2.01 Å. At a charge of +1, with two unpaired electrons and 88% of the atoms' spin on one O, it has 1 Li at 2.12 Å, 1 Ta at 2.28 Å and 2 F at 2.46 to 2.52 Å, where F had 1 Ta at 1.91 Å, 1 Li at 2.01 Å and 1 F at 2.70 Å, and lies 0.3 Å off the site. At a charge of +3, it has 1 F at 1.39 Å, where F had 1 Ta at 1.91 Å and 1 Li at 2.01 Å (of which 1 Li is now 3.45 Å away and 1 Ta is now 2.13 Å away), and lies 1.3 Å off the site.", "Formation energy, not settled: 2.24 eV with the Fermi level in mid-gap (−0.20 eV at the valence-band top and −2.06 eV at the conduction-band bottom), under the conditions of growth that favour the defect most, with chemical potentials, counted from the elements at 0 K, of −1.10 eV for O and −2.63 eV for F, in equilibrium with O₂ gas at 1000 K and 1 bar and solid Li₂Ta₂O₃F₆ from the Materials Project. Where the energy is below zero, the defect would form until it had moved the Fermi level.", "At a charge of 0 the defect can capture an electron from the conduction-band bottom, which frees 4.33 eV. Its luminescence isn't settled, since its levels aren't, so these numbers are only for information. The atoms then move, by 3.7 amu^½ Å in mass-weighted distance, and give 2.14 eV to phonons, so the emission peaks at 2.19 eV. Of that relaxation, 0.65 eV is the correction for the cell's size, mostly for the ions' polarisation beyond it. The motion and its forces are only those within the cell. By the forces that set off that motion, the phonons' mean energy is 59 meV, and so the Huang–Rhys factor is 36. That makes the band 0.84 eV wide at half its height in the cold, and 0.93 eV at 300 K. The two states' parabolas cross 0.56 eV up, which is the classical barrier to capture without light. Any error in HSE06's gap passes into these energies.", "At a charge of +3 and +2 at least one starting structure didn't settle, or rearranged the whole cell, and is left out.", "These further numbers aren't settled. States at a charge of +3 and +2 aren't counted, since the whole cell rearranged. If they are counted, then by r²SCAN's own states, at +3, +2, +1, 0 and −1, (+3/+2) lies 0.67 eV above the valence-band top, and (+2/+1) lies 1.78 eV above the valence-band top.", "No charge more positive than +3 was calculated, though it may reach one, so a level may be missing, and the formation energy too high. Each charge's spin was chosen at a k-point that splits degenerate levels, and in PBEsol unless another came close there, so a higher one may be the true one. Only the nearest neighbours are listed, so longer bonds may be left out."]}, "run_times": {"this_property": ["Our DFT code, r²SCAN single point (8 atoms, 98 k-points): 5 s on 4 vCPUs (AMD EPYC).", "Our DFT code, HSE06 single point with band energies (8 atoms, 4×4×4 k-mesh, bands at 1 k-point): 12 s on 16 vCPUs (AMD EPYC).", "Our DFT code, r²SCAN single point with band energies (8 atoms, 6×6×6 k-mesh, bands at 4 k-points): 6 s on 4 vCPUs (AMD EPYC).", "Our DFT code, r²SCAN DFPT Γ-point phonons, permittivity and Born charges with their ground state (8 atoms, 98 k-points, further k-points of its own for the field's response): 13 s on 16 vCPUs (AMD EPYC).", "pydefect, finite-size charge corrections, 25 runs: 2 to 3 s each on 4 vCPUs (AMD EPYC), summing to 57 s.", "Its runs, timed or not, include those on the perfect crystal, and any on an element, but not those behind its hull of competing phases."]}}